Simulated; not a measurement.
{"formula": "La2Pt2Zn3", "space_group": "C2/m", "property": "Bader charges", "method": {"name": "r²SCAN, with Bader's analysis of the density", "program": "our DFT code", "known_error": "In our tests on over 100 crystals, our DFT code's and VASP's mean charges of an element differed by 0.01 e in the median, and by about 0.3 e at most, in perchlorates, where our DFT code's match a calculation with all the electrons."}, "notes": ["Sites are numbered by element in the order of the structure's list, and are given only where an element's atoms differ by 0.05 e or more.", "A Bader charge is not an oxidation state: in a salt it's usually smaller, and in an alloy it also counts how the atoms share the space.", "Our own script averages the atoms' charges, and gives any maximum of the density on a bond between two like atoms of a non-metal or metalloid to those atoms.", "Electrons between the atoms, as in an electride, count as an atom's unless the density has a maximum there.", "The values leave out spin–orbit coupling."], "structure": {"cell": {"a": 10.38, "b": 4.213, "c": 7.319, "beta": 114.61}, "sites": [["La", "4i", 0.359, 0, 0.2406], ["Pt", "4i", 0.3614, 0, 0.8003], ["Zn", "2a", 0, 0, 0], ["Zn", "4i", 0.1393, 0, 0.434]], "relaxed_in": "r²SCAN", "starting_structure": "a calculated one from the Alexandria database"}, "values": {"mean_charges_e": {"La": 1.44, "Pt": -1.43, "Zn": -0.01}, "charges_of_unlike_sites_e": {"Zn1": 0.17, "Zn2": -0.09}, "mean_basin_volumes_Å3": {"La": 22.3, "Pt": 25.1, "Zn": 16.8}}, "ground_state": {"method": "r²SCAN", "program": "our DFT code", "energy_above_hull_meV_per_atom": 45, "magnetic_order": "none"}, "run_times": {"this_property": ["Our DFT code, r²SCAN single point with Bader charges (7 atoms, 672 k-points): 17 s on 16 vCPUs (AMD EPYC)."]}}